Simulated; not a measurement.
{"formula": "TaMoSi", "space_group": "P-62m", "property": "relaxed structure and formation energy", "method": {"name": "r²SCAN", "program": "dft", "known_error": "On alloys and other crystals with few anions or none in our tests, it missed measured formation enthalpies by 0.05 eV per atom and volumes by 1.5% on average. Its competing phases and elements may have used one too. Put on one zero, their energies agreed within 0.13 meV per atom in nine of ten, but about one magnetic run in fifty ended in another state."}, "notes": ["A learned potential took the relaxation's first steps, and DFT finished it. No distortion of lower symmetry was looked for, except any that an order of spins or orbitals brings, so the crystal may be unstable against one.", "The values with spin–orbit coupling rest on a further run, with no atom moved. All the others leave it out.", "The hull is built from a list of measured and predicted phases of these elements, in the same method. Most of those were relaxed by a learned potential and then loosely by DFT, which in a few left the potential's cell as it was.", "In our tests the cohesive energies of 22 transition metals missed by 0.4 eV per atom on average, and a compound carries its elements' errors in proportion.", "The states at the Fermi level are averaged over about 0.1 eV.", "A label such as Si1 counts that element's sites, in the structure's order.", "The formation energy is relative to bcc Ta, bcc Mo and diamond Si.", "Our list of phases has no other structure of this formula, so none was compared."], "structure": {"cell": {"a": 6.912, "c": 3.314}, "sites": [["Ta", "3f", 0.402, 0, 0], ["Mo", "3g", 0.7407, 0, 0.5], ["Si", "1a", 0, 0, 0], ["Si", "2d", "1/3", "2/3", 0.5]], "relaxed_in": "r²SCAN", "before_relaxation": {"source": "a calculated one from the Open Quantum Materials Database", "space_group": "P-62m", "cell": {"a": 6.952, "c": 3.321}, "sites": [["Ta", "3f", 0.4011, 0, 0], ["Mo", "3g", 0.7405, 0, 0.5], ["Si", "1a", 0, 0, 0], ["Si", "2d", "1/3", "2/3", 0.5]]}}, "values": {"formation_energy_eV_per_atom": -0.569, "energy_above_hull_meV_per_atom": 0, "cohesive_energy_eV_per_atom": 6.65, "band_gap_eV": 0.0, "states_at_fermi_level_per_eV_per_atom": 0.31, "unenhanced_sommerfeld_coefficient_mJ_per_K2_per_mol_of_atoms": 0.73, "density_g_per_cm3": 11.08, "volume_Å3_per_atom": 15.23, "magnetic_order": "none", "formation_energy_with_spin_orbit_eV_per_atom": -0.57, "band_gap_with_spin_orbit_eV": 0.0, "states_at_fermi_level_with_spin_orbit_per_eV_per_atom": 0.31, "dimensions_of_bonding": 3, "is_polar": false, "nearest_neighbours_Å": {"Mo–Si": 2.44, "Ta–Si": 2.68}, "neighbours": {"Ta": "5 Si (4 at 2.68 and 1 at 2.78 Å), 6 Mo (2 at 2.87 and 4 at 2.95 Å) and 2 Ta at 3.31 Å", "Mo": "4 Si (2 at 2.44 and 2 at 2.60 Å), 6 Ta (2 at 2.87 and 4 at 2.95 Å) and 4 Mo (2 at 3.10 and 2 at 3.31 Å)", "Si1": "6 Mo at 2.44 Å and 3 Ta at 2.78 Å", "Si2": "3 Mo at 2.60 Å and 6 Ta at 2.68 Å"}, "shortest_distances_of_other_pairs_Å": {"Si–Si": 3.31}, "lowest_mixture_of_other_formulas": [{"formula": "Ta5Si3", "space_group": "I4/mcm", "share_of_atoms": 0.533, "formation_energy_eV_per_atom": -0.669, "structure_is_from": "the Materials Project"}, {"formula": "Mo3Si", "space_group": "Pm-3n", "share_of_atoms": 0.333, "formation_energy_eV_per_atom": -0.329, "structure_is_from": "the Materials Project"}, {"formula": "Mo5Si3", "space_group": "I4/mcm", "share_of_atoms": 0.133, "formation_energy_eV_per_atom": -0.399, "structure_is_from": "the Materials Project"}], "energy_above_that_mixture_meV_per_atom": -50}, "notes_on_the_results": {"notes": ["The relaxed crystal is itself among the listed phases, one from OQMD.", "No lower state came from starting with parallel spins."]}, "run_times": {"relaxation_and_ground_state": ["The learned potential PET-MAD, first guess at the structure, which DFT may not use (9 atoms): 13 s on 4 vCPUs (Intel Xeon).", "r²SCAN single point, 5 runs (9 atoms): from 5 s (275 k-points, light settings) to 19 s (735 k-points) on 4 vCPUs (AMD EPYC), summing to 68 s.", "r²SCAN relaxation (9 atoms, 396 k-points, 7 steps): 22 s on 4 vCPUs (AMD EPYC).", "r²SCAN single point with band energies (9 atoms, 432 k-points, bands at 162 k-points): 11 s on 16 vCPUs (AMD EPYC).", "r²SCAN single point with density of states (9 atoms, 225 k-points, 1,800-point k-mesh for the density of states): 17 s on 4 vCPUs (AMD EPYC).", "r²SCAN+SOC single point with density of states (9 atoms, 225 k-points, 1,800-point k-mesh for the density of states): 35 s on 16 vCPUs (Intel Xeon).", "Together these used 20 vCPU-minutes."]}}